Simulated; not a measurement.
{"title": "Ge₂H₆(g) → GeH₃* + GeH₃*, at two neighbouring top atoms (bare Si and bare Si) on otherwise H-covered Si(111)", "sort": "dissociative adsorption", "process": "epitaxy on Si from the vapour, or its doping, pretreatment or contamination", "equation": "Ge₂H₆(g) → GeH₃* + GeH₃*", "surface": "H-covered Si(111): unreconstructed. Each dangling bond bears H, except at the reacting site. The site is two neighbouring top atoms (Si and Si), which are bare. What it costs to uncover a site isn't counted. In the equation, * marks a group on the surface.", "molecules": ["digermane"], "series": [{"series": "dissociative adsorption, as the face changes (reaction: Ge₂H₆(g) → GeH₃* + GeH₃*; crystal: Si; cover of the other sites: H)", "what_changes": "the face", "here": "(111), at two neighbouring top atoms (bare Si and bare Si)"}, {"series": "dissociative adsorption, as the reaction changes (crystal: Si; face: (111); cover of the other sites: H; at two neighbouring top atoms (bare Si and bare Si))", "what_changes": "the reaction", "here": "Ge₂H₆(g) → GeH₃* + GeH₃*"}], "method": {"slab": "The slab has 8 atomic layers, and was built at the bulk's r²SCAN+rVV10 lattice constants. Its lowest two layers are held, as is the underside's ending of H. The top's reconstruction and cover were chosen, and weren't tested against others. For this record DFT relaxed all but the 27 held atoms of the slab's 88 (Si₇₂H₁₆), in a periodic cell of 11.53 by 11.53 Å at 120° (1.15 nm²) that is 30 Å high.", "dft": "Plane-wave PAW DFT in our DFT code, with a cutoff of 510 eV (around which the plane waves fade out), a 2×2 mesh of k-points shifted from Γ by 0.5 and 0.5 of a step, Gaussian smearing of 0.02 eV and a dipole correction. Each gas is one molecule in a box, at the same cutoff. Structures were converged on r²SCAN+rVV10's own forces, to 0.03 eV/Å unless a doubt says otherwise, by our optimiser, in which a learned potential only chooses the next point. Each energy is then a single point with a search for lower electronic states, magnetic ones included. The values in HSE06-D3(BJ), rev-vdW-DF2 and RPBE are such single points on r²SCAN+rVV10's structures, and not those methods' own minima or saddles. RPBE has no dispersion term, so can put a state that dispersion binds, as it does a large adsorbed molecule, far too high.", "search": "Paths were searched with the potential PET-MAD (PET-MAD-S 1.6, learned from r²SCAN without spin), with D3(BJ) added. From 2 choices of reacting atoms it relaxed 336 poses with the bonds half made, tried to climb from 52 of them to saddles, and drove the bonds from 78 other starts, and found 36 paths, repeats included. 2 of the lowest paths were then tried in DFT. A path, or another reaction altogether, may exist.", "zero_point_terms": "They are harmonic, from the vibrations of 15 atoms at and around the reacting bonds, with all the others held. Each is for r²SCAN+rVV10's own states, and needn't suit a method whose value is between others."}, "known_errors": ["This sort of step missed our check against measurements. Against 3 measured activation energies of hydrides' and HCl's sticking on Si(001) and Ge(001), with zero-point terms added and the lowest of our mechanisms for each, r²SCAN+rVV10 was off by 0.33 eV on average (98% of their mean size), and too low in each. On the same structures the error was 0.26 eV (77%) in HSE06-D3(BJ), 0.21 eV (62%) in rev-vdW-DF2, 0.19 eV (57%) in RPBE. An apparent activation energy of sticking is only a rough measure of the saddle's energy from the gas.", "In 94 random steps of this kind, a second search with two to four times the tries found a path more than 0.1 eV lower, or one with no barrier, in 6, where barriers averaged 1.0 eV. Six slower ones hadn't ended, and neither search can find a mechanism that wasn't among its routes.", "On our structures, mostly of non-metals, VASP's single points repeated 133 of r²SCAN+rVV10's barriers to 0.008 eV on average (1% of their mean size), and 159 reaction energies to 0.012 eV (1%). A finer k-mesh moved such values by under 0.01 eV on average (under 1%), and by 0.17 eV at most.", "Energies are electronic ones, extrapolated to no smearing, with no zero-point, thermal or entropy terms and no spin–orbit coupling. They hold for this slab and coverage, and the slab's size wasn't varied for this case."], "reacting_bonds": {"where_the_product's_search_began": "GeH₃ goes to a surface Si atom and GeH₃ to the other", "bonds_to_form": ["Ge89–Si1", "Ge90–Si5"], "bonds_to_break": ["Ge89–Ge90"]}, "outcome": "No path for this step was found, so the barrier is unknown. One search ended thus: “It reacted in another way first.” The product is the lowest that a separate search with the potential found, relaxed by DFT.", "values": [{"quantity": "barrier", "definition": "No path was found.", "eV": null}, {"quantity": "adsorption energy", "definition": "The energy of the adsorbed complex less that of the reactants apart. It's negative where the gas binds, before it reacts. Only places near the reacting sites were searched.", "eV": {"r²SCAN+rVV10": -0.37, "HSE06-D3(BJ)": -0.54, "rev-vdW-DF2": -0.61, "RPBE": 0.0}, "agreement": "The slab's 3 methods with dispersion agree on the sign, and span 0.24 eV, or 65% of r²SCAN+rVV10's value.", "zero_point_term_to_add_eV": {"r²SCAN+rVV10": 0.0}}, {"quantity": "reaction energy", "definition": "The energy of the surface after the step less that of the reactants apart. It's negative where the step releases energy.", "eV": {"r²SCAN+rVV10": -2.79, "HSE06-D3(BJ)": -3.05, "rev-vdW-DF2": -2.81, "RPBE": -2.03}, "agreement": "The slab's 3 methods with dispersion agree on the sign, and span 0.26 eV, or 9% of r²SCAN+rVV10's value. RPBE, without dispersion, has the same sign as r²SCAN+rVV10.", "zero_point_term_to_add_eV": {"r²SCAN+rVV10": 0.03}}], "states": {"about": "All of these are r²SCAN+rVV10's, unless a key names another method. An atom's number is its place in the cell, and a bonded neighbour is any atom within about 1.3 times the sum of the covalent radii, which at a saddle can be a mere contact. Energies count from the surface before the step, with any arriving gas far away. Stiff vibrations are the harmonic ones above 1300 cm⁻¹, of the atoms around the reacting bonds alone. Bader's charges are left out where their basins were doubtful, and on a slab with covalent bonds between like atoms, where their signs can mislead. Löwdin's are on another scale, and are too positive by the electrons that their orbitals miss, as their mean shows. Atoms' moments are Hirshfeld's. A slab's gap and edges are those of the whole thin slab at its k-points, surface states and underside included, so they aren't the material's own. Those points omit Γ, so they can overstate even the slab's gap, and serve only to compare states. Where a molecule has no bound empty level, its LUMO is a state of its box. The dipole is the whole cell's, and is positive where its positive end is on top.", "in_order": [{"state": "the surface before the step", "is": "a minimum", "bonded_neighbours_Å": {"Si1": "Si10 2.33, Si14 2.33, Si13 2.33", "Si5": "Si18 2.33, Si14 2.33, Si17 2.33"}, "loewdin_charges_e": {"Si1": 0.03, "Si5": 0.03, "mean of all atoms": 0.04}, "moments_muB": {"cell": 0.0, "Si1": -0.58, "Si5": 0.58}, "gap_eV": {"r²SCAN+rVV10": 1.05, "HSE06-D3(BJ)": 1.42}, "band_edges_from_the_vacuum_eV": {"r²SCAN+rVV10": {"highest_filled": -5.02, "lowest_empty": -3.98}, "HSE06-D3(BJ)": {"highest_filled": -5.24, "lowest_empty": -3.82}}, "dipole_e_Å": -0.02}, {"state": "the arriving gas", "is": "a molecule of Ge₂H₆", "lengths_Å": {"Ge89–Ge90": 2.4}, "stiff_vibrations_per_cm": [2136, 2141, 2145, 2146, 2155, 2156], "bonded_neighbours_Å": {"Ge89": "H96 1.52, H95 1.52, H94 1.52, Ge90 2.40", "Ge90": "H92 1.52, H93 1.52, H91 1.52, Ge89 2.40"}, "loewdin_charges_e": {"Ge89": 0.28, "Ge90": 0.28, "mean of all atoms": 0.04}, "homo_lumo_gap_eV": {"r²SCAN+rVV10": 6.99, "HSE06-D3(BJ)": 7.16}}, {"state": "the adsorbed complex", "is": "a minimum off the path, the lowest that was found with the gas whole, which may lie at another site", "energy_eV": -0.37, "lengths_Å": {"Ge89–Ge90": 2.41, "H93–Si1": 1.74, "Ge90–Si1": 3.21}, "stiff_vibrations_per_cm": [1772, 2108, 2143, 2168, 2182, 2200], "bonded_neighbours_Å": {"Si1": "H93 1.74, Si14 2.34, Si10 2.34, Si13 2.34", "Ge89": "H95 1.51, H94 1.52, H96 1.53, Ge90 2.41", "Ge90": "H92 1.52, H91 1.52, H93 1.62, Ge89 2.41", "H93": "Ge90 1.62, Si1 1.74"}, "loewdin_charges_e": {"Si1": 0.25, "Ge89": 0.32, "Ge90": 0.37, "H93": -0.07, "mean of all atoms": 0.04}, "gap_eV": {"r²SCAN+rVV10": 0.91, "HSE06-D3(BJ)": 1.29}, "dipole_e_Å": 0.42, "other_bonds_since_the_reactants": "Si1–H93 formed"}, {"state": "the surface after the step", "is": "a minimum", "energy_eV": -2.79, "lengths_Å": {"Ge89–Si1": 2.38, "Ge90–Si5": 2.38, "Ge89–Ge90": 4.12}, "stiff_vibrations_per_cm": [2119, 2123, 2130, 2135, 2137, 2145], "bonded_neighbours_Å": {"Si1": "Si10 2.35, Si13 2.35, Si14 2.35, Ge89 2.38", "Si5": "Si18 2.35, Si17 2.35, Si14 2.35, Ge90 2.38", "Ge89": "H94 1.52, H96 1.53, H95 1.53, Si1 2.38", "Ge90": "H92 1.53, H91 1.53, H93 1.53, Si5 2.38"}, "loewdin_charges_e": {"Si1": 0.04, "Si5": 0.04, "Ge89": 0.23, "Ge90": 0.23, "mean of all atoms": 0.04}, "gap_eV": {"r²SCAN+rVV10": 1.26, "HSE06-D3(BJ)": 1.68}, "band_edges_from_the_vacuum_eV": {"r²SCAN+rVV10": {"highest_filled": -4.99, "lowest_empty": -3.74}, "HSE06-D3(BJ)": {"highest_filled": -5.23, "lowest_empty": -3.56}}, "dipole_e_Å": 0.0}]}, "structures": {"about": "Positions in Å of the reacting groups and the atoms that hold them, with the vacuum along +z. The slab is periodic in its plane, so two bonded atoms may be printed a cell apart. The minima and saddles are r²SCAN+rVV10's.", "the surface before the step": "Si1 0.00 2.21 17.60; Si5 1.93 5.55 17.59; Si10 0.00 -0.01 16.90; Si13 -1.92 3.33 16.91; Si14 1.93 3.32 16.92; Si17 0.00 6.66 16.91; Si18 3.85 6.66 16.90", "the surface after the step": "Si1 0.00 2.21 17.68; Si5 1.93 5.56 17.68; Si10 0.00 0.00 16.88; Si13 -1.92 3.33 16.90; Si14 1.92 3.33 16.92; Si17 0.00 6.66 16.90; Si18 3.84 6.66 16.89; Ge89 -0.05 2.09 20.06; Ge90 1.98 5.68 20.06; H91 2.76 4.50 20.65; H92 0.57 5.68 20.64; H93 2.67 6.97 20.49; H94 -0.59 3.38 20.67; H95 -0.96 0.94 20.49; H96 1.35 1.83 20.61"}, "run_times": ["relaxations with the learned potential PET-MAD and D3(BJ) (88 atoms): 55 s on 8 vCPUs (AMD EPYC).", "r²SCAN+rVV10 relaxation in our DFT code, with the learned potential PET-MAD choosing the steps, 12 runs (88 to 96 atoms): 64 to 442 s each on 16 vCPUs (AMD EPYC).", "r²SCAN+rVV10 single point in our DFT code, with a search for lower electronic states, 12 runs (88 to 96 atoms): 129 to 286 s each on 16 vCPUs (AMD EPYC, Intel Xeon).", "search for the step's paths with the learned potential PET-MAD and D3(BJ), 2 runs (96 atoms): 5,085 to 15,933 s each on 16 vCPUs (AMD EPYC, Intel Xeon).", "r²SCAN+rVV10 relaxation of a molecule in our DFT code, with the learned potential PET-MAD choosing the steps (8 atoms): 21 s on 8 vCPUs (AMD EPYC).", "r²SCAN+rVV10 single point of a molecule in our DFT code, with a search for lower electronic states (8 atoms): 20 s on 8 vCPUs (AMD EPYC).", "r²SCAN+rVV10 search for saddles and their ends in our DFT code, with the learned potential PET-MAD choosing the steps, 2 runs (96 atoms): 7,988 to 11,701 s each on 16 vCPUs (AMD EPYC).", "search for the lowest product with the learned potential PET-MAD and D3(BJ) (96 atoms): 326 s on 16 vCPUs (AMD EPYC).", "rev-vdW-DF2 single point of a molecule in our DFT code, with a search for lower electronic states (8 atoms): 14 s on 8 vCPUs (AMD EPYC).", "RPBE single point of a molecule in our DFT code, with a search for lower electronic states (8 atoms): 6 s on 8 vCPUs (AMD EPYC).", "HSE06-D3(BJ) single point of a molecule in our DFT code, with a search for lower electronic states (8 atoms): 18 s on 8 vCPUs (AMD EPYC).", "rev-vdW-DF2 single point in our DFT code, with a search for lower electronic states, 4 runs (88 to 96 atoms): 69 to 115 s each on 16 vCPUs (AMD EPYC).", "RPBE single point in our DFT code, with a search for lower electronic states, 4 runs (88 to 96 atoms): 48 to 165 s each on 16 vCPUs (AMD EPYC, Intel Xeon).", "HSE06-D3(BJ) single point in our DFT code, with a search for lower electronic states, 3 runs (88 to 96 atoms): 16 to 33 s each on one H200.", "r²SCAN+rVV10 force constants by finite differences in our DFT code, 4 runs (88 to 96 atoms): 596 to 1,219 s each on 16 vCPUs (AMD EPYC).", "r²SCAN+rVV10 force constants by finite differences in our DFT code (8 atoms): 106 s on 8 vCPUs (AMD EPYC).", "HSE06-D3(BJ) single point in our DFT code, with a search for lower electronic states (96 atoms): 372 s on 16 vCPUs (Intel Xeon)."]}